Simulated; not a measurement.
{"formula": "NiAsSe", "space_group": "P2_13", "property": "Bader charges", "method": {"name": "r²SCAN, with Bader's analysis of the density", "program": "our DFT code", "known_error": "In our tests on over 100 crystals, our DFT code's and VASP's mean charges of an element differed by 0.01 e in the median, and by about 0.3 e at most, in perchlorates, where our DFT code's match a calculation with all the electrons."}, "notes": ["A Bader charge is not an oxidation state: in a salt it's usually smaller, and in an alloy it also counts how the atoms share the space.", "Our own script averages the atoms' charges, and gives any maximum of the density on a bond between two like atoms of a non-metal or metalloid to those atoms.", "Electrons between the atoms, as in an electride, count as an atom's unless the density has a maximum there."], "values": {"mean_charges_e": {"Ni": 0.28, "As": 0.12, "Se": -0.4}, "mean_basin_volumes_Å3": {"Ni": 11.5, "As": 18.1, "Se": 20.3}}, "structure": {"cell": {"a": 5.843}, "sites": [["Ni", "4a", 0.0041, 0.0041, 0.0041], ["As", "4a", 0.6218, 0.6218, 0.6218], ["Se", "4a", 0.3795, 0.3795, 0.3795]], "relaxed_in": "r²SCAN", "starting_structure": "a measured one from the Crystallography Open Database"}, "ground_state": {"method": "r²SCAN", "program": "our DFT code", "energy_above_hull_meV_per_atom": 0, "magnetic_order": "none"}, "run_times": {"this_property": ["Our DFT code, r²SCAN single point with Bader charges (12 atoms, 432 k-points): 42 s on 4 vCPUs (AMD EPYC)."]}}